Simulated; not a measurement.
{"formula": "Ti2TaRh3", "space_group": "P4/mmm", "property": "orbital make-up of the electronic states", "method": {"name": "r²SCAN, with Löwdin's projections of the states", "program": "our DFT code", "known_error": "In our tests on 61 crystals, our DFT code and VASP agreed within 0.05 eV on a centre and 1 point on a share nine times in ten, but another choice of orbitals often changes a share by 10 to 60% of itself, and typically moves a centre by 0.1 eV, or by 0.3 for an early metal's d and 0.7 for a metal's p."}, "notes": ["Our DFT code projects the states on free atoms' orbitals, made orthogonal by Löwdin's method, and our own script averages over energy, so counts and shares are approximate.", "A shell's centre is the mean energy of the middle 80% of its filled states, over all its element's atoms, and its marks are the means around their 10% and 90% points. Its count includes its share of the bonds, so a formally empty shell has one too.", "Energies are from the Fermi level, and states are counted down to −12 eV, or −17 for Ti 3d and Ta 5d. A shell may have gaps between its marks, so its centre is a mean and needn't be a level. Weight in a distant band can pull a mark far out, and the centre too.", "Densities of states are of both spins, and are converged to about 5%, except beside narrow peaks and in dips. Those at the Fermi level are averaged over about 0.1 eV, so beside a steep edge they take in its tail.", "The rest of the states lies in shells that aren't named, such as most elements' outer s, or in no orbital, as between the atoms. Most metals' empty p shells aren't projected on, so their neighbours' counts and shares take in part of that weight.", "These states are calculated without spin–orbit coupling, which would split Ta 5d."], "values": {"filled_shells": {"Ti 3d": {"electrons_per_atom": 2.7, "centre_eV": -2.73, "lower_mark_eV": -4.9, "upper_mark_eV": -0.3}, "Ta 5d": {"electrons_per_atom": 3.9, "centre_eV": -2.67, "lower_mark_eV": -5.2, "upper_mark_eV": -0.5}, "Rh 4d": {"electrons_per_atom": 8.3, "centre_eV": -3.47, "lower_mark_eV": -5.0, "upper_mark_eV": -1.7}}, "states_at_the_fermi_level_per_eV_per_atom": 1.01, "mean_states_per_eV_per_atom_in_ranges_from_the_fermi_level": {"−1.5 to 0 eV": 0.63, "−0.3 to 0 eV": 0.69, "0 to 0.3 eV": 1.14, "0 to 1.5 eV": 1.24}, "shares_at_the_fermi_level_percent": {"Ti 3d": 50, "Rh 4d": 26, "Ta 5d": 15, "the rest": 9}, "states_at_the_fermi_level_per_eV_per_atom_of_its_element": {"Ti 3d": 1.51, "Ta 5d": 0.94, "Rh 4d": 0.53}}, "structure": {"cell": {"a": 2.917, "c": 10.571}, "sites": [["Ti", "2g", 0, 0, 0.3384], ["Ta", "1a", 0, 0, 0], ["Rh", "1d", 0.5, 0.5, 0.5], ["Rh", "2h", 0.5, 0.5, 0.1825]], "relaxed_in": "r²SCAN", "starting_structure": "a calculated one from the Alexandria database"}, "ground_state": {"method": "r²SCAN", "program": "our DFT code", "energy_above_hull_meV_per_atom": 41, "magnetic_order": "none"}, "notes_on_the_results": {"notes": ["Within 1.5 eV of the Fermi level the density of states, per eV and atom and averaged over about 0.1 eV, is highest (1.61) at +1.45 eV. Within 1.5 eV of the Fermi level it is lowest (0.46) at −0.35 eV."]}, "run_times": {"this_property": ["Our DFT code, r²SCAN single point with density of states (6 atoms, 576 k-points, 3,388-point k-mesh for the density of states): 35 s on 4 vCPUs (AMD EPYC)."]}}